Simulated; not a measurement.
{"formula": "CaTi4(PO4)6", "space_group": "R-3", "property": "effective masses", "method": {"name": "r²SCAN without spin–orbit coupling or phonons, as the bare bands' conductivity masses, averaged over each edge's carriers at 300 K", "program": "The DFT code and BoltzTraP2 26.3.1"}, "notes": ["A carrier's mass is the harmonic mean over directions.", "The distance to the next band is the least at one k-point, among the states within 0.1 eV of the edge.", "Values are capped at 50 mₑ. A heavier mass is only rough, and the interpolation's noise can make it far too light.", "Coordinates of k are in the reciprocal axes of the conventional cell.", "The remaining notes are on the crystal's structure and ground state.", "In a wide-gap oxide of Ti, V, Nb, Ta, Mo or W, the gap in r²SCAN is typically 0 to 15% below the measured edge of absorption, by our tests."], "caution": "Some of these results are doubtful; see the notes after them.", "structure": {"cell": {"a": 8.403, "c": 22.039}, "sites": [["Ca", "3a", 0, 0, 0], ["Ti", "6c", 0, 0, 0.1479], ["Ti", "6c", 0, 0, 0.3583], ["P", "18f", 0.0055, 0.2873, 0.7477], ["O", "18f", 0.0015, 0.812, 0.1929], ["O", "18f", -0.0088, 0.8171, 0.9135], ["O", "18f", 0.0665, 0.2134, 0.6949], ["O", "18f", 0.0671, 0.2164, 0.4047]], "relaxed_in": "r²SCAN", "starting_structure": "a calculated one from the Materials Project"}, "values": {"electron_mass_mₑ": 28, "electron_masses_by_direction_mₑ": {"in the ab plane": "over 50", "along c": 15}, "electron_density_of_states_mass_mₑ": 28, "effective_density_of_conduction_states_at_300_K_per_cm3": 3.7e+21, "conduction_bottom_at": "zone-boundary point k = (0, 0.5, 1)", "distance_to_the_next_conduction_band_eV": 0.0, "hole_mass_mₑ": 17, "hole_masses_by_direction_mₑ": {"in the ab plane": 21, "along c": 12}, "hole_density_of_states_mass_mₑ": 22, "effective_density_of_valence_states_at_300_K_per_cm3": 2.7e+21, "valence_top_at": "zone-boundary point k = (0, 0.5, 1)", "distance_to_the_next_valence_band_eV": 0.0}, "ground_state": {"method": "r²SCAN", "program": "dft", "energy_above_hull_meV_per_atom": 0, "magnetic_order": "none"}, "notes_on_the_results": {"notes": ["Electrons, whose edge lies at the zone-boundary point k = (0, 0.5, 1): 53 mₑ in the ab plane and 14.7 along c, with a harmonic mean of 28.3. Their density-of-states mass, with all bands and valleys, is 28.1 mₑ. At the edge's own wavevector, the next band lies 0.02 eV higher. Among the states within 0.1 eV of the edge, that vertical distance falls to zero.", "A check of the slopes at some points suggests that the interpolation makes the electrons about 9% too heavy."], "on_the_method": {"known_error": "We have no test on bands as narrow as its electrons' and holes', whose masses depend strongly on the functional, and whose real carriers often hop as small polarons."}}, "run_times": {"this_property": ["r²SCAN single point with band energies, 5 runs (35 atoms, 25 k-points): from 10 s (bands at 23 k-points) to 60 s (bands at 320 k-points) on 16 vCPUs (AMD EPYC), summing to 2.9 min.", "r²SCAN single point with band energies (35 atoms, 25 k-points, bands at 2 k-points): 11 s on 4 vCPUs (AMD EPYC).", "BoltzTraP2, band interpolation and Boltzmann transport (35 atoms, 20 bands, 191 irreducible k-points): 7 s on 4 vCPUs (AMD EPYC).", "Together these used 48 vCPU-minutes."]}}